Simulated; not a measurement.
{"formula": "BaIn2Te4", "space_group": "I422", "property": "refractive index and optical absorption", "method": {"name": "r²SCAN+rVV10 by independent particles, moved to HSE06's gap, without excitons, local fields, phonons or spin–orbit coupling", "program": "dft", "known_error": "In our tests on 54 crystals with direct gaps over 1.2 eV, it missed the refractive index measured below the gap by 3% on average, while Abbe numbers were about a quarter too high, and absorption near the edge was often only half the measured."}, "notes": ["If p, d or f levels of Te form a band edge, spin–orbit coupling mixes them, which can brighten a weak or forbidden transition, though not one that parity forbids, and can shrink the spread between polarisations.", "The onsets share the error of HSE06's gap. In our tests on 150 semiconductors to which it gave 1 to 4 eV, HSE06 missed the measured gap by 0.3 eV on average, and was up to about 1 eV too narrow in ionic ones.", "Coordinates of k are in the reciprocal axes of the conventional cell.", "The remaining notes are on the crystal's structure and ground state.", "Without spin–orbit coupling, a narrow gap in r²SCAN+rVV10 of a compound of Sb, Te, Hg or Tl can be too wide as well as too narrow.", "With spin–orbit coupling a gap in r²SCAN+rVV10 is usually too narrow, so it needn't be nearer the real one than the gap without."], "caution": "Some of these results are doubtful; see the notes after them.", "values": {"refractive_index_at_long_wavelengths": 2.77, "electronic_permittivity": 7.66, "refractive_index_at_589_nm": 3.2, "refractive_index_at_589_nm_by_polarisation": {"across c": 3.05, "along c": 3.47}, "birefringence_at_long_wavelengths": 0.284, "birefringence_at_589_nm": 0.414, "abbe_number": null, "onset_of_direct_absorption_at_1_per_μm_eV": 2.37, "onset_above_band_gap_eV": 0.85, "onset_of_direct_absorption_at_10_per_μm_eV": 2.62, "direct_absorption_at_589_nm_per_μm": 0.074, "efficiency_of_an_ideal_solar_cell_0.5_μm_thick_by_direct_absorption_percent": 9.4}, "structure": {"cell": {"a": 8.57, "c": 7.121}, "sites": [["Ba", "2a", 0, 0, 0], ["In", "4c", 0, 0.5, 0], ["Te", "8j", 0.32, 0.82, 0.25]], "relaxed_in": "r²SCAN+rVV10", "starting_structure": "a calculated one from the Materials Project"}, "ground_state": {"method": "r²SCAN+rVV10", "program": "dft", "energy_above_hull_meV_per_atom": 12, "magnetic_order": "none"}, "notes_on_the_results": {"notes": ["Every transition is moved up by 0.47 eV, which makes the least direct gap 1.92 eV, as in HSE06. The band gap in HSE06 is 1.52 eV, and without phonons nothing is absorbed between the two.", "The transition across r²SCAN+rVV10's least direct gap, at the zone-boundary point k = (1, 0, 0), is forbidden or nearly so: its Kane energy 2|p|²/m is under 0.01 eV. The first transition at that point whose mean Kane energy is 1 eV or more lies 0.57 eV higher.", "Direct absorption that is under 1 per μm, but can still matter in a thick piece, begins at the least direct gap of 1.92 eV.", "Some polarisation reaches 1 per μm at 2.33 eV, and at 2.42 eV all of them do, a spread of 0.09 eV. By axis, it is first reached at 2.42 eV across c and 2.33 eV along c.", "Up to 9 eV, the mean ε₂, smoothed by 0.1 eV, has peaks of 11 at 3.6 eV and 12 at 5.5 eV.", "Light of 589 nm lies above the direct gap, so the index there is the real part of a complex one, which we haven't tested and which can change fast with the wavelength. The mean index rises by 0.7128 from 656 to 486 nm, for an Abbe number of 3.1, which doesn't count, since the crystal absorbs at or near those wavelengths.", "Sunlight (AM1.5G) offers 28.3 mA/cm² above the band gap of 1.52 eV, of which a film 500 nm thick on a mirror, with no reflection at its front, absorbs 8.6 by direct transitions. With only the radiative loss of a perfect absorber with that gap, a film's efficiency would be 9.4%. With so indirect a gap a real film also absorbs with a phonon's help, as silicon does, and could be far more efficient.", "Spin–orbit coupling, which is left out, narrows the band gap by 0.23 eV, but hardly changes the least direct one.", "The remaining notes are on the crystal's structure and ground state.", "The crystal lies 12 meV per atom above another structure of this formula, one from the Materials Project in space group Cccm."]}, "run_times": {"this_property": ["HSE06 single point with band energies (7 atoms, 4×4×4 k-mesh, bands at 2 k-points): 27 s on 16 vCPUs (Intel Xeon).", "r²SCAN+rVV10 single point with independent-particle optics (7 atoms, 4×4×4 k-mesh, 100 bands, k·p interpolation between the k-points): 54 s on 4 vCPUs (AMD EPYC).", "r²SCAN+rVV10 single point with independent-particle optics (7 atoms, 4×4×4 k-mesh, 1 k-point for the optics, 18 empty bands): 25 s on 4 vCPUs (AMD EPYC).", "Together these used 12 vCPU-minutes."]}}